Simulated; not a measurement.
{"formula": "Rb2NaHoF6", "space_group": "I4/m", "property": "Bader charges", "method": {"name": "r²SCAN, with Bader's analysis of the density", "program": "our DFT code", "known_error": "In our tests on ten compounds of lanthanides with 4f in the core, our DFT code's charge on the lanthanide was 0.03 to 0.08 e higher than VASP's, and no other element's differed by more."}, "notes": ["A Bader charge is not an oxidation state: in a salt it's usually smaller, and in an alloy it also counts how the atoms share the space.", "Our own script averages the atoms' charges, and gives any maximum of the density on a bond between two like atoms of a non-metal or metalloid to those atoms.", "The remaining notes are on the crystal's structure and ground state.", "Ho is calculated as trivalent, with its 4f electrons held in the core, so their moment and levels are left out. Its PAW file is pslibrary's, regenerated with an added f projector that was set by agreement with VASP.", "The gap in r²SCAN is usually too narrow, but the 4f levels that are left out, above all Pr's and Tb's, can really lie inside a wide gap, and make the real one narrower still."], "structure": {"cell": {"a": 6.21, "c": 8.842}, "sites": [["Rb", "4d", 0, 0.5, 0.25], ["Na", "2a", 0, 0, 0], ["Ho", "2b", 0, 0, 0.5], ["F", "4e", 0, 0, 0.2569], ["F", "8h", 0.2311, 0.2824, 0]], "relaxed_in": "r²SCAN", "starting_structure": "a calculated one from the Materials Project"}, "values": {"mean_charges_e": {"Rb": 0.91, "Na": 0.9, "Ho": 2.32, "F": -0.84}, "mean_basin_volumes_Å3": {"Rb": 25.4, "Na": 7.8, "Ho": 12.6, "F": 16.5}}, "ground_state": {"method": "r²SCAN", "program": "our DFT code", "energy_above_hull_meV_per_atom": 0, "magnetic_order_without_4f_moments": "none"}, "run_times": {"this_property": ["Our DFT code, r²SCAN single point with Bader charges (10 atoms, 6×6×6 k-mesh): 12 s on 4 vCPUs (AMD EPYC)."]}}